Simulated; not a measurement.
{"formula": "Gd2HgC2", "space_group": "C2/c", "property": "band gap", "method": {"name": "HSE06, without phonons or spin–orbit coupling", "program": "dft", "known_error": "In our tests HSE06 closed several narrow gaps, of up to 0.3 eV, and an optical one of 0.75 eV. A zero can also be false where the real crystal has a lower symmetry."}, "notes": ["The remaining notes are on the crystal's structure and ground state.", "r²SCAN can choose the wrong magnetic order in a metal."], "values": {"band_gap_eV": 0.0}, "structure": {"cell": {"a": 15.722, "b": 3.984, "c": 6.826, "beta": 114.82}, "sites": [["Gd", "8f", 0.1524, 0.1675, 0.0965], ["Hg", "4e", 0, 0.3929, 0.25], ["C", "8f", 0.2244, 0.3723, 0.5165]], "relaxed_in": "r²SCAN", "starting_structure": "a guess, made by putting other elements into another crystal's structure, and relaxing or resizing it with learned potentials"}, "ground_state": {"method": "r²SCAN", "program": "dft", "energy_above_hull_meV_per_atom": 0, "band_gap_eV": 0.0, "band_gap_with_spin_orbit_eV": 0.0, "magnetic_order": "antiferromagnetic"}, "run_times": {"this_property": ["HSE06 single point with band energies, 2 runs (10 atoms, 80 k-points, bands at 9 k-points, spin-polarised): 78 s to 2.2 min each on 16 vCPUs (Intel Xeon).", "PBEsol+U single point, 2 runs (10 atoms, 15 k-points, spin-polarised): 7 to 8 s each on 4 vCPUs (Intel Xeon).", "PBEsol+U search for the lowest filling of the orbitals (10 atoms, 15 k-points, spin-polarised, light settings): 25 s on 4 vCPUs (Intel Xeon).", "Together these used 59 vCPU-minutes."]}}